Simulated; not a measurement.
{"formula": "Sr2CoHfO6", "space_group": "P4/mmm", "property": "band gap", "method": {"name": "HSE06, without phonons or spin–orbit coupling", "program": "dft", "known_error": "In our tests HSE06 and r²SCAN disagreed on which magnets are half-metals, as on Co₂MnSi and Co₂FeSi, and we have no test of one spin's gap against measurement."}, "notes": ["HSE06 exaggerates a metal's splitting of the spins, and can make a half-metal of one that really has no such gap, or no moments.", "The calculation keeps the crystal's symmetry, so it could miss a gap that needs orbitals or charges to order, or atoms to pair.", "The remaining notes are on the crystal's structure and ground state.", "r²SCAN+U can choose the wrong magnetic order, or give one to a crystal that really has none."], "caution": "Some of these results are doubtful; see the notes after them.", "structure": {"cell": {"a": 4.053, "c": 7.739}, "sites": [["Sr", "2g", 0, 0, 0.2263], ["Co", "1c", 0.5, 0.5, 0], ["Hf", "1d", 0.5, 0.5, 0.5], ["O", "2e", 0, 0.5, 0.5], ["O", "2f", 0, 0.5, 0], ["O", "2h", 0.5, 0.5, 0.2326]], "relaxed_in": "r²SCAN+U (U = 2.3 eV on Co)", "starting_structure": "a calculated one from the Alexandria database"}, "values": {"band_gap_eV": 0.0, "gap_of_one_spin_eV": 2.08, "sizes_of_the_largest_moments_within_atomic_spheres_μB": {"Co": 2.59, "O": 0.11}}, "ground_state": {"method": "r²SCAN+U", "program": "dft", "energy_above_hull_meV_per_atom": 73, "band_gap_eV": 0.0, "band_gap_with_spin_orbit_eV": 0.0, "magnetic_order": "ferromagnetic"}, "notes_on_the_results": {"notes": ["Those differ slightly, which adds to the error of any difference between the runs, and can by itself fail a check.", "It is a half-metal in HSE06: the minority spin has a gap of 2.08 eV, with the Fermi level about 0.9 eV above the gap's lower edge.", "In r²SCAN+U it is a half-metal too.", "The remaining notes are on the crystal's structure and ground state.", "Another structure of this formula, one from the Materials Project in space group Fm-3m, lies 32 meV per atom below the crystal.", "The Co ions lie on a symmetry axis and, by a rough count from the net moment, may have their d level partly filled, and no run started from a Jahn–Teller distortion that alternates from ion to ion. So r²SCAN+U could have missed a gap that needs such a distortion, or an order of the orbitals or charges.", "The crystal comes out as a metal with its U, which suits insulators: a U favours moments, and an order of charges or orbitals that would open a gap can be missed."]}, "run_times": {"this_property": ["HSE06 single point with band energies (10 atoms, 128 k-points, bands at 2 k-points, spin-polarised): 31 s on 16 vCPUs (AMD EPYC).", "PBEsol+U single point (10 atoms, 18 k-points, spin-polarised): 6 s on 4 vCPUs (AMD EPYC).", "PBEsol+U search for the lowest filling of the orbitals (10 atoms, 18 k-points, spin-polarised, light settings): 95 s on 4 vCPUs (AMD EPYC).", "PBEsol+U single point, 4 runs (10 atoms, 18 k-points, spin-polarised): 7 to 14 s each on 4 vCPUs (AMD EPYC), summing to 39 s.", "HSE06 single point with band energies (10 atoms, 128 k-points, bands at 2 k-points, spin-polarised): 2.5 min on 16 vCPUs (AMD EPYC).", "Together these used 58 vCPU-minutes."]}}